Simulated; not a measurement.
{"formula": "Rb2PtTe2", "space_group": "Immm", "property": "large polarons", "method": {"name": "r²SCAN+rVV10, by Fröhlich's model and Feynman's solution of it, from the band masses, the Born charges and the vibrations at Γ, with the response to a field in r²SCAN", "program": "dft", "known_error": "In our tests on six simple semiconductors and halides, the electrons' coupling lay within 20% of the value that follows from measurements in five (listed by Devreese, arXiv:cond-mat/0004497) and was half of it in CuCl (whose measured phonon we took from memory), and holes, edges of d or f bands and compounds of Pb, Bi or Po weren't tested."}, "notes": ["Spin–orbit coupling is left out. Where an edge is made of the levels of Pt or Te, other than s levels, it can change that carrier's mass severalfold, and the other values change with the mass.", "Masses are in electron masses, at the polar phonons' energy from each band edge, and α is the Fröhlich coupling. The model leaves out short-range forces, which can trap a carrier whatever its α.", "Here k is in the reciprocal vectors of the cell that is given.", "The remaining notes are on the crystal's structure and ground state.", "Without spin–orbit coupling, a narrow gap in r²SCAN+rVV10 of a compound of Sb, Te, Hg or Tl can be too wide as well as too narrow."], "caution": "Some of these results are doubtful; see the notes after them.", "structure": {"cell": {"a": 3.998, "b": 8.076, "c": 10.631}, "sites": [["Rb", "4i", 0, 0, 0.2976], ["Pt", "2b", 0, 0.5, 0.5], ["Te", "4g", 0, 0.216, 0]], "relaxed_in": "r²SCAN+rVV10", "starting_structure": "a calculated one from the Materials Project"}, "values": {"electron_frohlich_coupling": 1.5, "electron_polaron_binding_meV": 18, "electron_polaron_mass_m_e": 0.63, "hole_frohlich_coupling": null, "hole_polaron_binding_meV": null, "hole_polaron_mass_m_e": null, "mean_longitudinal_polar_phonon_meV": 11}, "ground_state": {"method": "r²SCAN+rVV10", "program": "dft", "energy_above_hull_meV_per_atom": 0, "magnetic_order": "none"}, "notes_on_the_results": {"notes": ["ε∞ is 6.17 and ε₀ is 8.89, and 1/ε∞ − 1/ε₀, as a mean over directions, is 0.0538. The longitudinal polar modes that screen most lie between 8 and 16 meV.", "Electrons, at a point near k = (0.26, 0.52, 0): the conductivity mass is 0.45, and α uses ⟨√m⟩² = 0.56. Summed over the polar modes, α is 1.50, and with a mean phonon of 12 meV the length √(ħ/2mω) is 24.1 Å. The polaron is bound by 18.0 meV, and its mass is 0.63. With the band's anisotropy, the coupling is taken to add to the polaron's mass as α = 1.73 would in a round band. By direction and band, the masses run from about 0.27 to 3.0 or more, so one mass stands for them only roughly.", "Holes, at a point near k = (0.48, 0, 0): the conductivity mass is 0.93, and α uses ⟨√m⟩² = 1.4. Summed over the polar modes, α is 2.44, and with a mean phonon of 12 meV the length √(ħ/2mω) is 15.1 Å. The polaron is bound by 29.8 meV, and its mass is 1.9. With the band's anisotropy, the coupling is taken to add to the polaron's mass as α = 3.26 would in a round band. By direction and band, the masses run from about 0.37 to 5.8 or more, so one mass stands for them only roughly. None of these numbers for the holes counts as a value, since in r²SCAN+rVV10 another valley at a point near k = (0, 0, 0.38), or a flat stretch of the band, lies within 0.05 eV of their edge, and the model leaves that out.", "With so narrow a calculated gap, ε∞ and a light band's mass can be far off, and the polarons' values with them."]}, "run_times": {"this_property": ["r²SCAN+rVV10 finite-difference Γ-point phonons with their ground state (5 atoms, 96 k-points): 2.8 min on 4 vCPUs (AMD EPYC 7R43).", "r²SCAN DFPT permittivity and Born charges with their ground state (5 atoms, 96 k-points, further k-points of its own for the field's response): 53 s on 4 vCPUs (Intel Xeon 6975P-C).", "r²SCAN+rVV10 single point with band energies (5 atoms, 72 k-points, bands at 196 k-points): 7 s on 16 vCPUs (AMD EPYC).", "r²SCAN+rVV10 single point with band energies, 5 runs (5 atoms, 72 k-points): from 6 s (bands at 1 k-point) to 14 s (bands at 99 k-points) on 4 vCPUs (AMD EPYC), summing to 43 s.", "Together these used 19 vCPU-minutes."]}}